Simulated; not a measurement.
{"formula": "Na3LiZnFeO6", "space_group": "C2", "property": "magnetic ground state among collinear orders", "method": {"name": "r²SCAN+U (U = 2.5 eV on Fe)", "program": "dft", "known_error": "On oxides and halides with a U in our tests, it told rightly whether a magnet has a net moment or is an antiferromagnet in 158 of 184, missed measured ordered moments by 0.3 μB on average, and gave an order to 10 of 11 that really have none. Its competing phases and elements may have used any of our builds. Put on one zero, their energies agreed within 0.13 meV per atom in nine of ten, but about one magnetic run in fifty ended in another state."}, "notes": ["The moments are spins alone, and a site's is that within a sphere whose radius is about 0.4 of its atom's shortest bond.", "A label such as O1 counts that element's sites, in the structure's order.", "In our tests on oxides, the gap in r²SCAN with a U missed measured ones by 0.5 eV on average, and was about as often too wide as too narrow."], "caution": "Some of these results are doubtful; see the notes after them.", "values": {"magnetic_order": "antiferromagnetic", "kind_of_order_is_decided_in_this_method": true, "net_moment_μB_per_formula_unit": 0.0, "site_moments_μB": {"Zn": [0.15, -0.15], "Fe": [2.71, -2.71], "O1": [0.19, -0.19], "O2": [0.09, -0.09, 0.04, -0.04], "O3": [0.15, -0.15]}, "list_of_orders": [{"order": "the ground state's order (spins opposed in half of the Fe–Fe pairs at 5.13 Å and none at 5.58 Å)", "energy_meV_per_magnetic_atom": -2.8}, {"order": "spins opposed in half of the Fe–Fe pairs at 5.13 Å and all at 5.58 Å", "energy_meV_per_magnetic_atom": -2.2}, {"order": "spins opposed in all of the Fe–Fe pairs at 5.13 Å and all at 5.58 Å", "energy_meV_per_magnetic_atom": -1.8}, {"order": "spins opposed in none of the Fe–Fe pairs at 5.13 Å and all at 5.58 Å", "energy_meV_per_magnetic_atom": -0.2}, {"order": "parallel spins", "energy_meV_per_magnetic_atom": 0}]}, "structure": {"cell": {"a": 5.261, "b": 8.822, "c": 5.569, "beta": 109.76}, "sites": [["Na", "2a", 0, 0, 0], ["Na", "2a", 0, 0.3207, 0], ["Na", "2a", 0, 0.6634, 0], ["Li", "2b", 0, 0.1594, 0.5], ["Zn", "2b", 0, 0.8264, 0.5], ["Fe", "2b", 0, 0.488, 0.5], ["O", "4c", 0.2033, 0.6503, 0.7012], ["O", "4c", 0.2187, 0.3455, 0.7073], ["O", "4c", 0.2409, 0.4867, 0.3083]], "relaxed_in": "r²SCAN+U (U = 2.5 eV on Fe)", "starting_structure": "a calculated one from the Open Quantum Materials Database"}, "ground_state": {"method": "r²SCAN+U", "program": "dft", "energy_above_hull_meV_per_atom": 51}, "notes_on_the_results": {"notes": ["By their coarse meshes of k-points, the list's energies can be several meV off.", "Spins are opposed in half of the Fe–Fe pairs at 5.14 Å and in all at 5.26 Å. The spins form alternating (110) layers, 4.3 Å apart.", "This is the lowest state found from 11 collinear starts. The list's distances and energies, per Fe, are from rougher runs with fewer k-points, on the structure relaxed from parallel spins. With the two compared states relaxed and with the full k-points, this state lies 9.6 meV per Fe below parallel spins. The list leaves out further states, from +0.4 up.", "In its magnetic order, a distortion strains the crystal by up to 0.5% and shifts atoms by up to 0.02 Å, which is averaged out in the structure that is given. Before that averaging, Fe has 6 O at 1.83 to 1.93 Å.", "The electrons with a U may settle in several states, and this is the lowest that a search found in this cell."]}}